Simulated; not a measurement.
{"formula": "Cs2NaWCl6", "space_group": "Fm-3m", "property": "band gap", "method": {"name": "HSE06, without phonons or spin–orbit coupling", "program": "dft", "known_error": "In our one test on a magnet of a 4d or 5d metal HSE06's gap was about 2 eV wider than the measured one, and in 44 magnetic insulators of 3d metals it missed by 0.7 eV on average."}, "notes": ["Whether the gap is direct is judged in the zone of the magnetic cell, which is twice as large as the crystal's primitive cell and folds its bands.", "Excitations within a partly filled d shell can absorb light far below this gap.", "Spin–orbit coupling, which is left out, may change this gap.", "An atomic sphere holds only a third to three quarters of a 4d or 5d ion's spin.", "The remaining notes are on the crystal's structure and ground state.", "The magnetic orders were compared without spin–orbit coupling, which is strong on W, and can change which is lowest.", "r²SCAN+U+rVV10 can choose the wrong magnetic order, or give one to a crystal that really has none."], "caution": "The crystal's structure or ground state is in some doubt; see the notes after the results.", "values": {"band_gap_eV": 3.15, "gap_type": "indirect", "least_direct_gap_eV": 3.32, "band_gap_with_spin_orbit_eV": null, "sizes_of_the_largest_moments_within_atomic_spheres_μB": {"W": 1.86}}, "structure": {"cell": {"a": 10.364}, "sites": [["Cs", "8c", 0.25, 0.25, 0.25], ["Na", "4a", 0, 0, 0], ["W", "4b", 0.5, 0.5, 0.5], ["Cl", "24e", 0.2619, 0, 0]], "relaxed_in": "r²SCAN+U+rVV10 (U = 3 eV on W)", "starting_structure": "a calculated one from the Open Quantum Materials Database"}, "ground_state": {"method": "r²SCAN+U+rVV10", "program": "dft", "energy_above_hull_meV_per_atom": 0, "band_gap_eV": 3.82, "band_gap_with_spin_orbit_eV": 3.76, "magnetic_order": "antiferromagnetic"}, "notes_on_the_results": {"notes": ["HSE06 with spin–orbit coupling isn't set up here for magnets. The change that the coupling makes in r²SCAN+U+rVV10 would leave a gap of 3.09 eV, but what it does to this partly filled shell there needn't hold in HSE06.", "The remaining notes are on the crystal's structure and ground state.", "The gap in r²SCAN+U+rVV10 may be too narrow, but a U on Mo or W can also open a gap in a crystal that is really a metal."]}, "run_times": {"this_property": ["HSE06 single point with band energies (20 atoms, 18 k-points, bands at 5 k-points, spin-polarised): 64 s on 16 vCPUs (Intel Xeon).", "PBEsol+U single point (20 atoms, 4 k-points, spin-polarised): 17 s on 4 vCPUs (Intel Xeon).", "HSE06 single point (20 atoms, 18 k-points, spin-polarised): 46 s on 16 vCPUs (Intel Xeon).", "Together these used 30 vCPU-minutes."]}}